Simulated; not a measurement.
{"formula": "Hf4AuC2Bi", "space_group": "P-6m2", "property": "relaxed structure and formation energy", "method": {"name": "r²SCAN", "program": "dft", "known_error": "On alloys and other crystals with few anions or none in our tests, it missed measured formation enthalpies by 0.05 eV per atom and volumes by 1.5% on average. Its competing phases and elements may have used any of our builds. Put on one zero, their energies agreed within 0.13 meV per atom in nine of ten, but about one magnetic run in fifty ended in another state."}, "notes": ["A learned potential took the relaxation's first steps, and DFT finished it. No distortion of lower symmetry was looked for, except any that an order of spins or orbitals brings, so the crystal may be unstable against one.", "The values with spin–orbit coupling rest on a further run, with no atom moved. All the others leave it out.", "The hull is built from a list of measured and predicted phases of these elements, in the same method. Most of those were relaxed by a learned potential and then loosely by DFT, which in a few left the potential's cell as it was.", "In our tests the cohesive energies of 22 transition metals missed by 0.4 eV per atom on average, and a compound carries its elements' errors in proportion.", "Without spin–orbit coupling, which lowers free atoms of Tl, Pb, Bi and Po, the cohesive energy is too high.", "The states at the Fermi level are averaged over about 0.1 eV.", "A label such as Hf1 counts that element's sites, in the structure's order.", "Our list of phases has no other structure of this formula, so none was compared."], "structure": {"cell": {"a": 3.355, "c": 14.127}, "sites": [["Hf", "2g", 0, 0, 0.3296], ["Hf", "2h", "1/3", "2/3", 0.1557], ["Au", "1a", 0, 0, 0], ["C", "2i", "2/3", "1/3", 0.2449], ["Bi", "1d", "1/3", "2/3", 0.5]], "relaxed_in": "r²SCAN", "before_relaxation": {"source": "a calculated one from the Open Quantum Materials Database", "space_group": "P-6m2", "cell": {"a": 3.355, "c": 14.277}, "sites": [["Hf", "2g", 0, 0, 0.3287], ["Hf", "2h", "1/3", "2/3", 0.1566], ["Au", "1a", 0, 0, 0], ["C", "2i", "2/3", "1/3", 0.2444], ["Bi", "1d", "1/3", "2/3", 0.5]]}}, "values": {"formation_energy_eV_per_atom": -0.711, "energy_above_hull_meV_per_atom": 72, "cohesive_energy_eV_per_atom": 6.51, "band_gap_eV": 0.0, "states_at_fermi_level_per_eV_per_atom": 0.56, "unenhanced_sommerfeld_coefficient_mJ_per_K2_per_mol_of_atoms": 1.31, "density_g_per_cm3": 13.79, "volume_Å3_per_atom": 17.21, "magnetic_order": "none", "formation_energy_with_spin_orbit_eV_per_atom": -0.71, "band_gap_with_spin_orbit_eV": 0.0, "states_at_fermi_level_with_spin_orbit_per_eV_per_atom": 0.52, "dimensions_of_bonding": 3, "is_polar": false, "nearest_neighbours_Å": {"Hf–C": 2.28, "Hf–Au": 2.93, "Hf–Bi": 3.09}, "neighbours": {"Hf1": "3 C at 2.28 Å, 3 Bi at 3.09 Å and 9 Hf (3 at 3.13 and 6 at 3.35 Å)", "Hf2": "3 C at 2.31 Å, 3 Au at 2.93 Å and 9 Hf (3 at 3.13 and 6 at 3.35 Å)", "Au": "6 Hf at 2.93 Å and 6 Au at 3.35 Å [anticuboctahedron]", "C": "6 Hf (3 at 2.28 and 3 at 2.31 Å) [CHf₆ octahedron, angles 86 to 95°]", "Bi": "6 Hf at 3.09 Å and 6 Bi at 3.35 Å [anticuboctahedron]"}, "lowest_mixture_of_other_formulas": [{"formula": "Hf6AuC4", "space_group": "Cmcm", "share_of_atoms": 0.412, "formation_energy_eV_per_atom": -0.952, "structure_is_from": "Alexandria"}, {"formula": "Hf2CBi2", "space_group": "R-3m", "share_of_atoms": 0.312, "formation_energy_eV_per_atom": -0.621, "structure_is_from": "Alexandria"}, {"formula": "Hf3AuC", "space_group": "Cmcm", "share_of_atoms": 0.188, "formation_energy_eV_per_atom": -0.766, "structure_is_from": "OQMD"}, {"formula": "Hf3Au4", "space_group": "I4/mmm", "share_of_atoms": 0.087, "formation_energy_eV_per_atom": -0.602, "structure_is_from": "OQMD"}], "energy_above_that_mixture_meV_per_atom": 72}, "notes_on_the_results": {"notes": ["Through its 3 C, each Hf shares edges with 3 Hf, and corners with 9 Hf (Hf–C–Hf 93 to 179°). That count leaves out Au and Bi.", "The formation energy is relative to hcp Hf, fcc Au, graphite and rhombohedral Bi.", "No lower state came from starting with parallel or opposed spins. The first, coarse run had moments, which died in the relaxation."]}, "run_times": {"relaxation_and_ground_state": ["The learned potential PET-MAD, first guess at the structure, which DFT may not use (8 atoms): 13 s on 4 vCPUs (AMD EPYC).", "r²SCAN single point, 10 runs (8 atoms): from 16 s (363 k-points, light settings) to 43 s (900 k-points) on 4 vCPUs (Intel Xeon), summing to 4.9 min.", "r²SCAN single point, 3 runs (16 atoms, spin-polarised, light settings): from 43 s (162 k-points) to 63 s (288 k-points) on 16 vCPUs (Intel Xeon), summing to 2.5 min.", "r²SCAN relaxation, 2 runs (8 atoms, 363 k-points, spin-polarised, 5 steps): 22 to 25 s each on 16 vCPUs (Intel Xeon).", "r²SCAN single point with band energies (8 atoms, 432 k-points, bands at 150 k-points): 78 s on 4 vCPUs (Intel Xeon).", "r²SCAN single point with density of states (8 atoms, 162 k-points, 1,296-point k-mesh for the density of states): 43 s on 4 vCPUs (Intel Xeon).", "r²SCAN+SOC single point with density of states (8 atoms, 162 k-points, 1,296-point k-mesh for the density of states): 44 s on 16 vCPUs (Intel Xeon).", "Together these used 93 vCPU-minutes."]}}